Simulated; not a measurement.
{"reaction": "GaH2(NEt2) → GaH3 + EtN=CHMe", "what": "β-Hydride elimination from NEt2 in (diethylamido)dihydridogallium, in the gas", "ligands": {"NEt2": "diethylamido"}, "about": "Each species is calculated as one uncharged molecule in vacuum, in its lowest form found, whatever its form in a real solid, liquid or vapour. Molecules are chosen to fill series, and some have never been made.", "series": ["β-Hydride elimination from NEt2 in MH2(NEt2), in the gas", "β-Hydride elimination from X in GaH2X, in the gas", "β-Hydride elimination from NEt2 in Ga(NEt2)Z2, in the gas"], "method": {"program": "The DFT code, in Gaussian basis sets, with all electrons and scalar relativity (X2C).", "structures": "Shapes, conformers and spins were searched with the learned potential OrbMol-v2. The lowest few of each spin were then relaxed in PBE0-D3(BJ), which also gave the harmonic vibrations. That used x2c-TZVPPall on C and H, and the energies' basis on other atoms.", "energies": "Single points on those structures, each with a search for lower electronic states, in x2c-TZVPPall (quadruple zeta from K on) with added diffuse functions, and with no counterpoise correction. Open shells are unrestricted, and so is a singlet where that lowers it. Each species has the spin that is lowest in ωB97M-V, which is the main method. ωB97M(2) is a double hybrid.", "CCSD(T)": "On restricted Hartree–Fock orbitals, in x2c-TZVPPall, plus MP2's change on going to x2c-QZVPPall with added diffuse functions. Hf to Hg instead have cc-pwCVTZ-PP and cc-pwCVQZ-PP, with core potentials. The valence is correlated, with any shells just under it, and the rest is frozen. It isn't extrapolated to a complete basis.", "thermal_terms": "An ideal gas at 1 bar, of rigid rotors with PBE0-D3(BJ)'s unscaled harmonic vibrations. The entropy of modes under about 100 cm⁻¹ is damped by Grimme's formula. Only one conformer counts, so entropies and free energies of floppy molecules are rough. All the methods share these terms, and the spin–orbit shift.", "charges_and_bond_orders": "Intrinsic charges and spin populations come from the DFT code's own form of intrinsic atomic orbitals, and bond orders are Wiberg–Mayer indices in similar orbitals.", "spin_orbit_coupling": "Only degenerate radicals' first-order lowering is counted, from their PBE0 orbitals, or for a free atom from the DFT code's built-in PBE atom."}, "check_against_measurements": "This kind of step is unchecked, as the check had no such case. On 16 measured enthalpies of reductive elimination (of H2, CH4, SiH4 or a halogen, mostly from groups 13 and 14), ωB97M-V is off by a mean of 11 kJ/mol (3.7%), and passes the marks that were set beforehand.", "check_of_the_search": "Of 139 random reactions that were searched again, with 2.5 times the effort and other random starts, 0 of 263 species and 2 of 32 saddles came out over 4 kJ/mol lower. The largest fall in a barrier was 41 kJ/mol (13%). The reaction enthalpies moved by a mean of 0.1 kJ/mol (0.04%). That leaves out 1 whose repeat hadn't ended.", "products_less_reactants": {"enthalpy_at_298_K_kJ_per_mol": {"ωB97M-V": 120.6, "PBE0-D3(BJ)": 130.3, "r²SCAN-D4": 126.2, "ωB97M(2)": 127.2, "CCSD(T)": 128.9}, "agreement": "The 5 values agree on its sign. They span 10 kJ/mol, or 8% of ωB97M-V's.", "its_parts_kJ_per_mol": {"ωB97M-V electronic energy": 140.8, "spin–orbit shift": 0.0, "PBE0-D3(BJ) zero-point energy": -23.9, "heating to 298 K": 3.7}, "PBE0-D3(BJ)_entropy_at_298_K_J_per_mol_K": 161, "ωB97M-V_Gibbs_energy_at_1_bar_kJ_per_mol": {"298 K": 73, "500 K": 39, "700 K": 6}, "D3(BJ)_dispersion's_part_of_PBE0's_value_kJ_per_mol": 11.9}, "barrier": {"path": "One step, in the reactant's spin, in which a hydrogen moves from the ligand's β carbon to the centre, through a four-membered ring. No other mechanism was searched, and one may be faster.", "search": "It's the lowest found in 24 tries with the learned potential OrbMol-v2, refined in PBE0-D3(BJ). Only the potential's own saddle, which lies close by, was followed downhill to both sides.", "check_against_measurements": "This reaction counts as unchecked, as the check had too few cases like it. A check on 9 measured activation energies (of β-hydride elimination from alkyls of B, Al and Ga, and of the decay of SiH4, Si2H6 and GeH4) missed its marks, as only 5 gave a saddle in PBE0. With ωB97M-V added for such saddles, 9 of the same cases give one, and ωB97M-V is off by a mean of 10 kJ/mol (6.3%), and most on Si2H6, whose saddle lies under its products. Its changes between like molecules are 83% off, and too few are clear for a verdict.", "from_the_separate_reactants_to_the_saddle_without_tunnelling": {"enthalpy_at_298_K_kJ_per_mol": {"ωB97M-V": 138.1, "PBE0-D3(BJ)": 134.6, "r²SCAN-D4": 122.2, "ωB97M(2)": 141.6, "CCSD(T)": 141.2}, "agreement": "The 5 values agree on its sign. They span 19 kJ/mol, or 14% of ωB97M-V's.", "its_parts_kJ_per_mol": {"ωB97M-V electronic energy": 154.5, "spin–orbit shift": 0.0, "PBE0-D3(BJ) zero-point energy": -14.9, "heating to 298 K": -1.5}, "PBE0-D3(BJ)_entropy_at_298_K_J_per_mol_K": -8, "ωB97M-V_Gibbs_energy_at_1_bar_kJ_per_mol": {"298 K": 141, "500 K": 141, "700 K": 141}, "D3(BJ)_dispersion's_part_of_PBE0's_value_kJ_per_mol": -0.3}, "saddle_in_PBE0-D3(BJ)": {"imaginary_wavenumber_cm⁻¹": 672, "breaking": [{"bond": "C–H", "length_Å": 1.699, "order": 0.27}, {"bond": "Ga–N", "length_Å": 2.06, "order": 0.52}], "forming": [{"bond": "Ga–H", "length_Å": 1.69, "order": 0.56}], "moving_hydrogen's_intrinsic_charge_e": -0.12, "centre's_intrinsic_charge_e": 0.42, "atoms_Å": "Ga 0.000 0.000 0.000; H 0.981 -1.141 -0.325; H -1.537 0.091 0.018; C -1.290 0.602 3.254; C -0.561 1.606 2.391; N 0.576 0.985 1.715; C 1.199 1.767 0.831; C 2.632 1.500 0.498; H -0.607 0.152 3.975; H -1.716 -0.197 2.645; H -2.104 1.082 3.800; H -1.258 2.058 1.670; H -0.182 2.422 3.017; H 0.877 2.808 0.723; H 0.560 1.429 -0.707; H 2.913 1.945 -0.455; H 3.239 1.948 1.291; H 2.838 0.431 0.483"}}, "rates": {"method": "Transition-state theory for this one path, with no tunnelling or recrossing. It's capped where the step or its reverse would outrun the collisions of hard spheres 5 Å across. It's the forward rate alone, in the high-pressure limit, so a small molecule at a reactor's pressure can be far slower, and a surface far faster. The rates aren't checked against measurements, and an error of 10 kJ/mol changes one 8-fold at 300 °C. The methods share their entropies, whose error can be tenfold too, and isn't in the spread.", "200 °C": {"log10_of_the_rate_per_s": {"ωB97M-V": -2.6, "PBE0-D3(BJ)": -2.2, "r²SCAN-D4": -0.8, "ωB97M(2)": -3.0, "CCSD(T)": -2.9}, "spread_across_methods_in_powers_of_ten": 2.1, "in_ωB97M-V": {"set_by": "the saddle", "ΔH_kJ_per_mol": 138, "log10_of_the_prefactor_of_exp(−ΔH/RT)_per_s": 12.6}}, "300 °C": {"log10_of_the_rate_per_s": {"ωB97M-V": 0.2, "PBE0-D3(BJ)": 0.5, "r²SCAN-D4": 1.7, "ωB97M(2)": -0.1, "CCSD(T)": -0.1}, "spread_across_methods_in_powers_of_ten": 1.8, "in_ωB97M-V": {"set_by": "the saddle", "ΔH_kJ_per_mol": 138, "log10_of_the_prefactor_of_exp(−ΔH/RT)_per_s": 12.8}}, "400 °C": {"log10_of_the_rate_per_s": {"ωB97M-V": 2.2, "PBE0-D3(BJ)": 2.4, "r²SCAN-D4": 3.4, "ωB97M(2)": 1.9, "CCSD(T)": 1.9}, "spread_across_methods_in_powers_of_ten": 1.5, "in_ωB97M-V": {"set_by": "the saddle", "ΔH_kJ_per_mol": 138, "log10_of_the_prefactor_of_exp(−ΔH/RT)_per_s": 12.8}}}, "species": [{"species": "GaH2(NEt2)", "name": "(diethylamido)dihydridogallium", "formula": "C4H12GaN", "spin": "singlet", "starts_relaxed": {"by the learned potential": 32, "by DFT, until clearly higher": 3}, "in_PBE0-D3(BJ)": {"bonds_to_the_centre": [{"ligand": "H", "count": 2, "distances_Å": {"Ga–H": 1.547}, "bond_order": 0.94, "relaxed_force_constant_N_per_m": 232, "ligand's_intrinsic_charge_e": -0.15}, {"ligand": "NEt2", "count": 1, "distances_Å": {"Ga–N": 1.811}, "bond_order": 1.09, "relaxed_force_constant_N_per_m": 374, "ligand's_intrinsic_charge_e": -0.25}], "angles_degrees": {"H–Ga–H": [128], "H–Ga–N": [116]}, "centre's_charge_e": {"intrinsic": 0.56, "Bader": 1.28}, "dipole_moment_D": 0.86, "highest_filled_level_eV": -6.33, "orbital_gap_eV": 5.45, "zero_point_energy_kJ_per_mol": 401.1, "entropy_at_298_K_J_per_mol_K": 388, "strongest_harmonic_infrared_bands_[cm⁻¹,km/mol]": [[727, 150], [1228, 95], [2004, 292], [3005, 92], [3125, 124]], "atoms_Å": "Ga 0.000 0.000 0.000; H 0.036 -0.299 -1.518; H 1.100 0.658 0.866; C -3.886 -0.220 0.133; C -2.635 -1.086 0.175; N -1.515 -0.481 0.868; C -1.679 -0.283 2.294; C -1.761 -1.572 3.099; H -4.281 -0.025 1.132; H -3.671 0.741 -0.339; H -4.672 -0.717 -0.439; H -2.885 -2.056 0.624; H -2.320 -1.302 -0.849; H -0.830 0.305 2.652; H -2.571 0.323 2.498; H -0.868 -2.180 2.939; H -2.631 -2.171 2.824; H -1.840 -1.350 4.165"}}, {"species": "GaH3", "name": "gallium trihydride", "formula": "H3Ga", "spin": "singlet", "starts_relaxed": {"by the learned potential": 16, "by DFT, until clearly higher": 3}, "in_PBE0-D3(BJ)": {"bonds_to_the_centre": [{"ligand": "H", "count": 3, "distances_Å": {"Ga–H": 1.554}, "bond_order": 0.95, "relaxed_force_constant_N_per_m": 228, "ligand's_intrinsic_charge_e": -0.16}], "angles_degrees": {"H–Ga–H": [120]}, "centre's_charge_e": {"intrinsic": 0.47, "Bader": 1.18}, "dipole_moment_D": 0.0, "highest_filled_level_eV": -8.59, "orbital_gap_eV": 6.77, "zero_point_energy_kJ_per_mol": 49.2, "entropy_at_298_K_J_per_mol_K": 218, "strongest_harmonic_infrared_bands_[cm⁻¹,km/mol]": [[732, 157], [766, 275], [1989, 496]], "atoms_Å": "Ga 0.000 0.000 0.000; H 0.301 0.939 -1.200; H 1.107 -0.299 1.048; H -1.408 -0.639 0.152"}}, {"species": "EtN=CHMe", "name": "N-ethylethanimine", "formula": "C4H9N", "smiles": "CC=NCC", "spin": "singlet"}], "run_times": ["search over shapes, conformers and spins, with the learned potential OrbMol-v2, 3 runs (4 to 18 atoms): 14 to 82 s each on 4 vCPUs (AMD EPYC, Intel Xeon).", "PBE0-D3(BJ) relaxations and vibrations, in the DFT code (18 atoms): 231 s on 8 vCPUs (AMD EPYC).", "single points in four functionals, with PBE0's charges and bond orders, in the DFT code, 2 runs (18 atoms): 97 to 105 s each on 8 vCPUs (AMD EPYC).", "PBE0-D3(BJ) relaxations and vibrations, in the DFT code, 2 runs (4 to 14 atoms): 23 to 41 s each on 4 vCPUs (AMD EPYC).", "single points in four functionals, with PBE0's charges and bond orders, in the DFT code, 2 runs (4 to 14 atoms): 22 to 47 s each on 4 vCPUs (AMD EPYC).", "CCSD(T) in a triple-zeta basis, and MP2 in a quadruple-zeta one, in the DFT code, 3 runs (14 to 18 atoms): 19 to 202 s each on 16 vCPUs (AMD EPYC).", "CCSD(T) in a triple-zeta basis, and MP2 in a quadruple-zeta one, in the DFT code (4 atoms): 6 s on 4 vCPUs (AMD EPYC).", "search for the saddle point, with the learned potential OrbMol-v2 (18 atoms): 394 s on 4 vCPUs (AMD EPYC).", "PBE0-D3(BJ) saddle search and vibrations, in the DFT code (18 atoms): 115 s on 8 vCPUs (AMD EPYC)."]}